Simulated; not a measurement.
{"formula": "AgCr5S8", "space_group": "P2_1/m", "property": "orbital make-up of the electronic states", "method": {"name": "r²SCAN, with Löwdin's projections of the states", "program": "our DFT code", "known_error": "In our tests on 61 crystals, our DFT code and VASP agreed within 0.05 eV on a centre and 1 point on a share nine times in ten, but another choice of orbitals often changes a share by 10 to 60% of itself, and typically moves a centre by 0.1 eV, or by 0.3 for an early metal's d and 0.7 for a metal's p."}, "notes": ["Our DFT code projects the states on free atoms' orbitals, made orthogonal by Löwdin's method, and our own script averages over energy, so counts and shares are approximate.", "A shell's centre is the mean energy of the middle 80% of its filled states, over all its element's atoms, and its marks are the means around their 10% and 90% points. Its count includes its share of the bonds, so a formally empty shell has one too.", "Energies are from the valence-band top, and states are counted down to −12 eV, or −17 for Cr 3d and S 3p. A shell may have gaps between its marks, so its centre is a mean and needn't be a level. Weight in a distant band can pull a mark far out, and the centre too.", "The shares of the highest filled and the lowest empty state are means over any states that are degenerate with them. Those within 0.3 eV can differ, since a flatter band nearby can outweigh that state.", "The rest of the states lies in shells that aren't named, such as most elements' outer s, or in no orbital, as between the atoms. Most metals' empty p shells aren't projected on, so their neighbours' counts and shares take in part of that weight.", "The remaining notes are on the crystal's structure and ground state.", "r²SCAN can choose the wrong magnetic order, or give one to a crystal that really has none."], "caution": "The crystal's structure or ground state is in some doubt; see the notes after the results.", "values": {"filled_shells": {"Ag 4d": {"electrons_per_atom": 9.8, "centre_eV": -3.14, "lower_mark_eV": -4.5, "upper_mark_eV": -1.5}, "Cr 3d": {"electrons_per_atom": 4.7, "centre_eV": -2.36, "lower_mark_eV": -5.7, "upper_mark_eV": -0.7}, "S 3p": {"electrons_per_atom": 4.7, "centre_eV": -3.2, "lower_mark_eV": -5.4, "upper_mark_eV": -0.8}}, "shares_within_0.3_eV_of_the_valence_band_top_percent": {"S 3p": 60, "Cr 3d": 32, "Ag 4d": 5, "the rest": 3}, "shares_within_0.3_eV_of_the_conduction_band_bottom_percent": {"Cr 3d": 69, "S 3p": 23, "the rest": 8}, "shares_of_the_highest_filled_state_percent": {"S 3p": 59, "Cr 3d": 34, "Ag 4d": 4, "the rest": 2}, "shares_of_the_lowest_empty_state_percent": {"Cr 3d": 75, "S 3p": 16, "the rest": 9}}, "structure": {"cell": {"a": 5.951, "b": 6.94, "c": 12.467, "beta": 97.01}, "sites": [["Ag", "2e", 0.3515, 0.25, 0.5308], ["Cr", "2a", 0, 0, 0], ["Cr", "2e", 0.4584, 0.25, 0.7799], ["Cr", "2e", 0.5441, 0.25, 0.2221], ["Cr", "4f", 0.0788, 0.502, 0.2346], ["S", "2e", 0.1291, 0.25, 0.8859], ["S", "2e", 0.2587, 0.25, 0.3374], ["S", "2e", 0.7428, 0.25, 0.6597], ["S", "2e", 0.8708, 0.25, 0.115], ["S", "4f", 0.2512, -0.0006, 0.6764], ["S", "4f", 0.3582, 0.0008, 0.1116]], "relaxed_in": "r²SCAN", "starting_structure": "a calculated one from the Materials Project"}, "ground_state": {"method": "r²SCAN", "program": "our DFT code", "energy_above_hull_meV_per_atom": 22, "magnetic_order": "antiferromagnetic", "kind_of_order_is_decided_in_this_method": false}, "notes_on_the_results": {"notes": ["The remaining notes are on the crystal's structure and ground state.", "The magnetic order is undecided, since the lowest states are too close to rank with confidence.", "Against the structure on which the magnetic orders were first compared, the lowest one's relaxation strains the crystal by up to 1.2% and shifts atoms by up to 0.10 Å.", "Without a U, the gap in r²SCAN of a compound with moments on an open d shell can be several times too narrow."]}, "run_times": {"this_property": ["Our DFT code, r²SCAN single point with density of states (56 atoms, 45 k-points, 200-point k-mesh for the density of states, spin-polarised): 9.7 min on 16 vCPUs (AMD EPYC)."]}}